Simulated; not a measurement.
{"formula": "CaMnGeO4", "space_group": "Pnma", "property": "phonon spectrum", "method": {"name": "harmonic phonons by finite displacements in r²SCAN+U", "program": "The DFT code for the forces and phonopy 4.13 for the interpolation, with our own scripts for the force constants and sums", "known_error": "In our tests of r²SCAN on magnetic insulators, mostly with a U, the highest optical frequency at Γ, without any longitudinal shift, was typically 1% from the measured one and at worst 35% (17 crystals), and the entropy, which lacks the spins' part, up to 22% too low (4)."}, "notes": ["The force constants are from frozen waves at 8 distinct wavevectors, on a superlattice that is at least 10 Å across.", "The LO–TO splitting is from Born charges and ε∞ found by perturbation theory with PBEsol+U, on the crystal as relaxed in PBEsol+U, with a U of 3.9 eV on Mn, so the longitudinal modes and the highest frequency are less sure than the rest.", "The optical frequencies at Γ are without the shift of the longitudinal modes.", "The sums over the modes are given whether or not the crystal survives to each temperature, and leave out anharmonicity, thermal expansion and the spins' part.", "An instability between the calculated wavevectors could be missed, as could a weak one to a uniform strain.", "The Debye temperature is that of a Debye spectrum with the same mean frequency, and can lie far from the usual one, which rests on the sound waves.", "The dispersion's lines are in the reciprocal axes of the conventional cell, and run from Γ up to the wave that doubles the primitive cell. A point with * is interpolated, which is least sure for the lowest branches, and can make a real mode imaginary. At ζ = 0 the longitudinal modes have their shift for that direction.", "Wavevectors q are in the reciprocal axes of the conventional cell.", "The remaining notes are on the crystal's structure and ground state.", "In our tests on oxides of divalent Mn or Ni, the gap in r²SCAN with a U was mostly too narrow, by up to 1.8 eV.", "r²SCAN+U can choose the wrong magnetic order, or give one to a crystal that really has none."], "caution": "The crystal's structure or ground state is in some doubt; see the notes after the results.", "values": {"has_imaginary_modes": false, "highest_frequency_cm-1": 804, "optical_frequencies_at_gamma_cm-1": [64, 89, 109, 110, 112, 118, 127, 131, 132, 133, 142, 149, 150, 152, 171, 176, 179, 184, 188, 200, 206, 210, 216, 228, 228, 229, 235, 237, 240, 243, 249, 253, 262, 267, 269, 271, 272, 276, 291, 292, 306, 310, 319, 321, 327, 338, 345, 346, 349, 350, 357, 358, 380, 382, 387, 411, 412, 412, 417, 434, 449, 457, 458, 465, 472, 656, 660, 676, 688, 690, 696, 699, 722, 736, 736, 737, 739, 748, 748, 749, 760], "highest_longitudinal_frequency_at_gamma_cm-1": 804, "frequencies_at_zone_boundary_cm-1": {"q = (1/2, 0, 0)": [44, 44, 51, 51, 82, 82, 104, 104, 127, 127, 134, 134, 140, 140, 148, 148, 163, 163, 185, 185, 188, 188, 200, 200, 206, 206, 229, 229, 232, 232, 236, 236, 250, 250, 262, 262, 264, 264, 281, 281, 284, 284, 306, 306, 317, 317, 327, 327, 339, 339, 347, 347, 354, 354, 381, 381, 398, 398, 414, 414, 421, 421, 456, 456, 462, 462, 465, 465, 658, 658, 689, 689, 697, 697, 723, 723, 736, 736, 738, 738, 748, 748, 760, 760], "q = (0, 1/2, 0)": [79, 79, 87, 87, 97, 97, 100, 100, 118, 118, 130, 130, 146, 146, 157, 157, 167, 167, 177, 177, 202, 202, 208, 208, 216, 216, 217, 217, 219, 219, 238, 238, 244, 244, 262, 262, 275, 275, 281, 281, 289, 289, 298, 298, 302, 302, 305, 305, 341, 341, 350, 350, 369, 369, 372, 372, 390, 390, 418, 418, 434, 434, 448, 448, 462, 462, 464, 464, 661, 661, 666, 666, 728, 728, 729, 729, 737, 737, 740, 740, 749, 749, 755, 755], "q = (1/2, 1/2, 0)": [82, 82, 82, 82, 96, 96, 96, 96, 124, 124, 124, 124, 157, 157, 157, 157, 169, 169, 169, 169, 204, 204, 204, 204, 217, 217, 217, 217, 226, 226, 226, 226, 254, 254, 254, 254, 278, 278, 278, 278, 295, 295, 295, 295, 304, 304, 304, 304, 346, 346, 346, 346, 370, 370, 370, 370, 403, 403, 403, 403, 442, 442, 442, 442, 464, 464, 464, 464, 664, 664, 664, 664, 728, 728, 728, 728, 738, 738, 738, 738, 751, 751, 751, 751], "q = (1/2, 0, 1/2)": [88, 88, 89, 89, 94, 94, 112, 112, 112, 112, 124, 124, 128, 128, 150, 150, 177, 177, 185, 185, 195, 195, 201, 201, 206, 206, 213, 213, 221, 221, 225, 225, 240, 240, 243, 243, 243, 243, 268, 268, 296, 296, 297, 297, 303, 303, 310, 310, 337, 337, 359, 359, 362, 362, 376, 376, 396, 396, 420, 420, 423, 423, 439, 439, 475, 475, 485, 485, 673, 673, 675, 675, 692, 692, 693, 693, 740, 740, 741, 741, 759, 759, 792, 792], "q = (0, 0, 1/2)": [89, 89, 96, 96, 106, 106, 106, 106, 108, 108, 109, 109, 133, 133, 148, 148, 177, 177, 182, 182, 202, 202, 204, 204, 207, 207, 212, 212, 221, 221, 225, 225, 231, 231, 240, 240, 257, 257, 265, 265, 295, 295, 301, 301, 304, 304, 304, 304, 336, 336, 356, 356, 363, 363, 381, 381, 393, 393, 420, 420, 426, 426, 439, 439, 469, 469, 489, 489, 666, 666, 682, 682, 692, 692, 693, 693, 740, 740, 741, 741, 759, 759, 792, 792], "q = (1/2, 1/2, 1/2)": [92, 92, 92, 92, 125, 125, 125, 125, 131, 131, 131, 131, 142, 142, 142, 142, 168, 168, 168, 168, 177, 177, 177, 177, 214, 214, 214, 214, 237, 237, 237, 237, 241, 241, 241, 241, 261, 261, 261, 261, 282, 282, 282, 282, 301, 301, 301, 301, 363, 363, 363, 363, 387, 387, 387, 387, 396, 396, 396, 396, 424, 424, 424, 424, 476, 476, 476, 476, 669, 669, 669, 669, 709, 709, 709, 709, 740, 740, 740, 740, 770, 770, 770, 770], "q = (0, 1/2, 1/2)": [102, 102, 103, 103, 111, 111, 124, 124, 125, 125, 127, 127, 143, 143, 145, 145, 159, 159, 170, 170, 178, 178, 193, 193, 212, 212, 214, 214, 226, 226, 231, 231, 238, 238, 250, 250, 266, 266, 268, 268, 272, 272, 289, 289, 293, 293, 309, 309, 356, 356, 371, 371, 387, 387, 388, 388, 391, 391, 396, 396, 423, 423, 426, 426, 470, 470, 481, 481, 663, 663, 676, 676, 708, 708, 710, 710, 739, 739, 741, 741, 768, 768, 772, 772]}, "dispersion_cm-1": {"(ζ, 0, 0)": {"ζ = 0": [0, 0, 0, 64, 89, 109, 110, 112, 118, 127, 131, 132, 133, 142, 149, 152, 156, 171, 176, 179, 184, 188, 200, 206, 210, 217, 228, 228, 230, 235, 237, 240, 243, 249, 253, 262, 267, 269, 272, 276, 287, 291, 306, 307, 310, 319, 327, 328, 338, 345, 346, 349, 350, 358, 380, 382, 387, 411, 411, 412, 417, 432, 449, 451, 457, 458, 465, 472, 656, 660, 688, 690, 696, 699, 721, 722, 736, 737, 738, 739, 748, 748, 759, 760], "ζ = 1/4*": [23, 26, 42, 59, 76, 104, 108, 113, 124, 125, 129, 134, 137, 139, 147, 151, 157, 170, 181, 182, 185, 189, 199, 203, 204, 215, 226, 229, 233, 234, 236, 238, 244, 251, 257, 262, 265, 267, 275, 279, 286, 288, 307, 307, 311, 323, 325, 328, 337, 343, 346, 349, 350, 357, 380, 382, 390, 406, 413, 413, 417, 427, 452, 457, 458, 458, 464, 471, 657, 660, 688, 689, 696, 698, 722, 723, 736, 737, 738, 739, 748, 748, 759, 760], "ζ = 1/2": [44, 44, 51, 51, 82, 82, 104, 104, 127, 127, 134, 134, 140, 140, 148, 148, 163, 163, 185, 185, 188, 188, 200, 200, 206, 206, 229, 229, 232, 232, 236, 236, 250, 250, 262, 262, 264, 264, 281, 281, 284, 284, 306, 306, 317, 317, 327, 327, 339, 339, 347, 347, 354, 354, 381, 381, 398, 398, 414, 414, 421, 421, 456, 456, 462, 462, 465, 465, 658, 658, 689, 689, 697, 697, 723, 723, 736, 736, 738, 738, 748, 748, 760, 760]}, "(0, ζ, 0)": {"ζ = 0": [0, 0, 0, 64, 89, 109, 110, 112, 118, 127, 131, 132, 133, 144, 149, 150, 152, 171, 176, 179, 187, 188, 200, 206, 210, 217, 228, 228, 229, 236, 237, 240, 243, 249, 262, 267, 267, 269, 271, 272, 276, 291, 292, 306, 310, 320, 321, 327, 345, 346, 349, 350, 357, 358, 380, 380, 387, 411, 412, 412, 417, 434, 448, 449, 457, 458, 465, 472, 656, 660, 676, 690, 696, 699, 722, 735, 736, 737, 739, 748, 748, 749, 758, 760], "ζ = 1/4*": [40, 43, 76, 81, 90, 102, 105, 108, 116, 121, 130, 142, 144, 146, 148, 157, 159, 167, 168, 184, 186, 187, 205, 208, 214, 220, 224, 225, 228, 231, 233, 239, 241, 247, 251, 267, 268, 278, 280, 280, 284, 285, 295, 298, 305, 314, 314, 321, 337, 347, 349, 350, 358, 363, 375, 380, 383, 406, 414, 416, 429, 432, 443, 455, 458, 460, 466, 469, 657, 661, 669, 677, 708, 711, 731, 735, 737, 738, 738, 745, 746, 751, 756, 758], "ζ = 1/2": [79, 79, 87, 87, 97, 97, 100, 100, 118, 118, 130, 130, 146, 146, 157, 157, 167, 167, 177, 177, 202, 202, 208, 208, 216, 216, 217, 217, 219, 219, 238, 238, 244, 244, 262, 262, 275, 275, 281, 281, 289, 289, 298, 298, 302, 302, 305, 305, 341, 341, 350, 350, 369, 369, 372, 372, 390, 390, 418, 418, 434, 434, 448, 448, 462, 462, 464, 464, 661, 661, 666, 666, 728, 728, 729, 729, 737, 737, 740, 740, 749, 749, 755, 755]}, "(0, 0, ζ)": {"ζ = 0": [0, 0, 0, 64, 89, 109, 110, 112, 118, 127, 131, 132, 133, 142, 149, 150, 152, 172, 176, 179, 184, 188, 200, 206, 210, 217, 228, 228, 229, 235, 237, 240, 249, 253, 262, 267, 269, 271, 271, 272, 276, 291, 292, 308, 319, 321, 325, 327, 338, 345, 346, 349, 350, 357, 358, 380, 382, 388, 411, 412, 412, 434, 449, 457, 458, 465, 472, 508, 656, 660, 676, 688, 690, 696, 699, 723, 735, 736, 739, 742, 748, 749, 760, 804], "ζ = 1/4*": [56, 57, 73, 95, 101, 101, 106, 112, 113, 122, 125, 126, 136, 139, 142, 147, 167, 171, 176, 176, 194, 196, 198, 202, 212, 213, 214, 218, 225, 230, 231, 232, 236, 246, 250, 253, 261, 264, 270, 272, 287, 296, 301, 301, 305, 310, 315, 318, 337, 338, 356, 359, 359, 363, 372, 378, 392, 396, 397, 398, 425, 426, 451, 456, 462, 468, 476, 503, 660, 666, 673, 689, 690, 694, 697, 705, 737, 738, 741, 745, 751, 756, 774, 801], "ζ = 1/2": [89, 89, 96, 96, 106, 106, 106, 106, 108, 108, 109, 109, 133, 133, 148, 148, 177, 177, 182, 182, 202, 202, 204, 204, 207, 207, 212, 212, 221, 221, 225, 225, 231, 231, 240, 240, 257, 257, 265, 265, 295, 295, 301, 301, 304, 304, 304, 304, 336, 336, 356, 356, 363, 363, 381, 381, 393, 393, 420, 420, 426, 426, 439, 439, 469, 469, 489, 489, 666, 666, 682, 682, 692, 692, 693, 693, 740, 740, 741, 741, 759, 759, 792, 792]}}, "density_of_states": {"bin_width_cm-1": 50, "percent_of_modes": [0, 5, 12, 10, 14, 11, 7, 10, 6, 5, 0, 0, 0, 6, 9, 4, 0]}, "mean_frequency_cm-1": 347, "mean_frequency_by_element_cm-1": {"Ca": 227, "Mn": 181, "Ge": 293, "O": 432}, "debye_temperature_of_the_mean_frequency_K": 666, "widest_gap_cm-1": 148, "branch_groups": [{"branches": 48, "range_cm-1": [0, 328], "kinetic_energy_percent": {"O": 35, "Mn": 24, "Ca": 23, "Ge": 17}}, {"branches": 20, "range_cm-1": [336, 508], "kinetic_energy_percent": {"O": 87}}, {"branches": 16, "range_cm-1": [656, 804], "kinetic_energy_percent": {"O": 86, "Ge": 14}}], "zero_point_energy_meV_per_atom": 64.6, "vibrational_free_energy_meV_per_atom": {"50 K": 64, "100 K": 63, "200 K": 54, "298 K": 37, "600 K": -52, "1000 K": -225}, "vibrational_entropy_J_per_K_mol_atoms": {"50 K": 1.1, "100 K": 4.8, "200 K": 13.1, "298 K": 20.1, "600 K": 35.2, "1000 K": 47.4}, "isochoric_heat_capacity_J_per_K_mol_atoms": {"50 K": 2.8, "100 K": 8.4, "200 K": 15.7, "298 K": 19.3, "600 K": 23.2, "1000 K": 24.3}, "isochoric_specific_heat_at_298_K_J_per_g_K": 0.585, "mean_on_site_force_constant_N_per_m": {"Ca": 138, "Mn": 130, "Ge": 582, "O": 216}, "rms_displacement_along_one_axis_at_298_K_Å": {"Ca": 0.08, "Mn": 0.088, "Ge": 0.071, "O": 0.087}, "rms_displacement_along_one_axis_at_0_K_Å": {"Ca": 0.047, "Mn": 0.046, "Ge": 0.037, "O": 0.057}, "rms_displacement_by_axis_at_298_K_Å": {"Ca": {"a": 0.076, "b": 0.08, "c": 0.084}, "Mn": {"a": 0.099, "b": 0.084, "c": 0.08}, "Ge": {"a": 0.078, "b": 0.074, "c": 0.062}, "O": {"a": 0.092, "b": 0.088, "c": 0.081}}}, "structure": {"cell": {"a": 11.311, "b": 6.534, "c": 5.103}, "sites": [["Ca", "4c", 0.2238, 0.25, 0.4885], ["Mn", "4a", 0, 0, 0], ["Ge", "4c", 0.4131, 0.25, 0.9248], ["O", "4c", 0.053, 0.25, 0.7372], ["O", "4c", 0.4148, 0.25, 0.2662], ["O", "8d", 0.1545, 0.5368, 0.2729]], "relaxed_in": "r²SCAN+U (U = 1.7 eV on Mn)", "starting_structure": "a calculated one from the Materials Project"}, "ground_state": {"method": "r²SCAN+U", "program": "dft", "energy_above_hull_meV_per_atom": 0, "magnetic_order": "antiferromagnetic"}, "notes_on_the_results": {"notes": ["The zone's boundary is listed only where a wave doubles the cell. The softest mode there has 31% of its kinetic energy on Ge, 29% on Mn, 26% on O and 14% on Ca, and moves the atoms mostly along b.", "The forces are those of its calculated antiferromagnetic order at 0 K.", "The remaining notes are on the crystal's structure and ground state.", "In rougher runs, whose k-points may differ, another magnetic order lies only 1.8 meV per Mn above the one that is given, and has a gap in r²SCAN+U that is about 0.3 eV narrower."]}, "run_times": {"this_property": ["r²SCAN+U single point, 113 runs (spin-polarised): from 30 s (28 atoms, 64 k-points) to 99 s (56 atoms, 32 k-points) on 16 vCPUs (AMD EPYC), summing to 2.2 h.", "PBEsol+U single point (28 atoms, 24 k-points, spin-polarised): 29 s on 4 vCPUs (AMD EPYC).", "PBEsol+U single point (28 atoms, 108 k-points, spin-polarised): 23 s on 16 vCPUs (AMD EPYC).", "PBEsol+U relaxation (28 atoms, 24 k-points, spin-polarised, 5 steps): 17 s on 16 vCPUs (AMD EPYC).", "PBEsol+U single point with band energies, 3 runs (28 atoms, 108 k-points, spin-polarised): from 25 s (bands at 20 k-points) to 33 s (bands at 76 k-points) on 16 vCPUs (AMD EPYC), summing to 88 s.", "PBEsol+U DFPT permittivity and Born charges with their ground state (28 atoms, 40 k-points, further k-points of its own for the field's response, spin-polarised): 1.7 min on 16 vCPUs (AMD EPYC).", "phonopy, phonon spectrum and thermal properties from given force constants (28 atoms): 5 s on 4 vCPUs (AMD EPYC).", "phonopy, phonon density of states from given force constants (28 atoms): 2 s on 4 vCPUs (AMD EPYC).", "phonopy, phonon dispersion from given force constants (28 atoms): 2 s on 4 vCPUs (AMD EPYC).", "Together these used 36 vCPU-hours."]}}